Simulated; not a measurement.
{"formula": "SrAs2O6", "space_group": "P-31m", "property": "point defect", "of": {"defect": "interstitial As"}, "method": {"name": "r²SCAN supercell at one k-point, searched from several starting structures in PBEsol, corrected for its size, and set against HSE06's band edges", "program": "VASP 6.6.1, with our DFT code for the band edges and the permittivity, and pydefect 0.10.1 for the correction"}, "notes": ["Charges from +5 to −1 were calculated, in a supercell of 72 atoms whose images lie 9.7 Å apart. There, at one mean-value k-point, away from Γ, VASP relaxed 26 defect structures with PBEsol, and then, with r²SCAN, the best at each charge that the defect held. A relaxation stops, often at its first step in the second functional, once it is predicted to gain under 4 meV more in the first or 8 meV in the second, and that gain is counted. One that runs out of steps may have up to 50 meV left. The size correction (after Kumagai and Oba) uses a static permittivity of 6.9 to 11.0 by axis.", "The remaining notes are on the crystal's structure and ground state.", "The gap in r²SCAN is typically 20 to 30% too narrow, by our tests."], "caution": "Some of these results are doubtful; see the notes after them.", "structure": {"cell": {"a": 4.871, "c": 5.461}, "sites": [["Sr", "1a", 0, 0, 0], ["As", "2d", "1/3", "2/3", 0.5], ["O", "6k", 0.3829, 0, 0.31]], "relaxed_in": "r²SCAN", "starting_structure": "a calculated one from the Materials Project"}, "values": {"host_band_gap_eV": 5.59, "stable_charges": [5, 3, 1, 0, -1], "transition_levels": [{"charges": "+5/+3", "above_valence_band_eV": 1.6, "below_conduction_band_eV": 3.99}, {"charges": "+3/+1", "above_valence_band_eV": 2.7, "below_conduction_band_eV": 2.89}, {"charges": "+1/0", "above_valence_band_eV": 3.97, "below_conduction_band_eV": 1.62}, {"charges": "0/-1", "above_valence_band_eV": 4.81, "below_conduction_band_eV": 0.79}], "formation_energy_with_fermi_level_at_valence_band_top_eV": {"+5": -7.4, "+4": -5.44, "+3": -4.19, "+2": -1.1, "+1": 1.21, "0": 5.19, "-1": 9.99}, "formation_energy_with_fermi_level_in_mid_gap_eV": 4.01, "growth_for_these_energies": {"favours_the_defect": "most", "chemical_potentials_from_elements_at_0_K_eV": {"As": -0.62}, "in_equilibrium_with": ["solid As₂O₃ from the Materials Project", "solid Sr₃(AsO₄)₂ from the Materials Project"]}, "opposite_growth": {"chemical_potentials_from_elements_at_0_K_eV": {"As": -2.11}, "in_equilibrium_with": ["O₂ gas at 1000 K and 1 bar", "solid Sr₃(AsO₄)₂ from the Materials Project"], "adds_to_formation_energy_eV": 1.49}, "unpaired_electrons": {"+5": 0, "+3": 0, "+1": 0, "0": 1, "-1": 0}, "capture_of_a_carrier": {"charge_before": 2, "captures": "hole", "zero_phonon_line_eV": 3.09, "relaxation_energy_eV": 1.84, "mean_phonon_energy_meV": 43, "huang_rhys_factor": 42.5, "classical_barrier_to_nonradiative_capture_eV": 0.22, "emission_peak_if_radiative_eV": 1.26, "emission_width_at_300_K_eV": 0.8}}, "ground_state": {"method": "r²SCAN", "program": "our DFT code", "energy_above_hull_meV_per_atom": 0, "magnetic_order": "none"}, "notes_on_the_results": {"notes": ["Aligned by the mean electrostatic potential, HSE06's valence-band top lies 0.84 eV below r²SCAN's, and its conduction-band bottom 0.38 eV above r²SCAN's, whose gap is 4.37 eV with the supercell's settings. Unless it is said below, a deep level stays put while those edges move, so its depth changes by that edge's shift.", "The level (+5/+3) takes more than one electron at once (negative U), and there the charge +4 lies 0.36 eV higher. The level (+3/+1) takes more than one electron at once (negative U), and there the charge +2 lies 0.39 eV higher.", "At a charge of +3, it has 3 O at 1.77 to 2.07 Å. At a charge of +1, it has 3 O at 1.93 Å and 1 As at 2.31 Å. At a charge of +5, it has 6 O at 1.85 to 1.88 Å. At a charge of 0, with one unpaired electron and 52% of the atoms' spin on two As and one O, it has 3 O at 1.72 to 1.88 Å, and one O atom has moved 1.4 Å away from it. At a charge of −1, it has 1 O at 1.69 Å, and one O atom has moved 1.5 Å away from it.", "From its element at 0 K, whatever else that would form, it costs 0.62 eV less.", "At a charge of +2 the defect can capture a hole from the valence-band top, which frees 3.09 eV. The atoms then move, by 5.8 amu^½ Å in mass-weighted distance, and give 1.84 eV to phonons, so the emission peaks at 1.26 eV. Of that relaxation, 0.56 eV is the correction for the cell's size, mostly for the ions' polarisation beyond it. The motion and its forces are only those within the cell. By the forces that set off that motion, the phonons' mean energy is 43 meV, and so the Huang–Rhys factor is 42. That makes the band 0.66 eV wide at half its height in the cold, and 0.80 eV at 300 K. The two states' parabolas cross 0.22 eV up, which is the classical barrier to capture without light. Any error in HSE06's gap passes into these energies. This capture is at the level (+3/+2), 3.09 eV above the valence-band top and 2.50 eV below the conduction-band bottom. That isn't among the levels above, since the state at a charge of +2 misses being stable by 0.39 eV where it comes nearest. In that state, with one unpaired electron and 60% of the atoms' spin on one As, it has 4 O at 1.99 to 2.28 Å. Stiff modes rule the phonons' mean energy, so the Huang–Rhys factor is a lower bound. The hole is taken from its band's edge, though by this method it first traps itself in this crystal, by 0.89 eV, which would lower the zero-phonon line by as much. In our tests in GaN, this method's emission peaks were 0.15 to 0.9 eV too low.", "At a charge of +5 the correction for the cell's size is 4.0 eV. It takes the charge as a point, and hasn't been tested here at so high a charge, so what rests on that state is less sure than usual.", "O₂ is taken as no richer than at 1000 K and 1 bar, and all else is at 0 K. With the Fermi level less than 1.48 eV above the valence-band top its energy is below zero, so it would form until it had pushed the Fermi level back.", "The size correction reaches 4.0 eV, so the energy at a charge of +5, +4 and +3 is less sure. Each charge's spin was chosen at a k-point that splits degenerate levels, and in PBEsol unless another came close there, so a higher one may be the true one. Only its likeliest places were calculated, so a lower one may have been missed. Only the nearest neighbours are listed, so longer bonds may be left out. HSE06 often makes so wide a gap too narrow, by a few tenths of an eV or, in the widest, by over 2 eV, so levels may lie further from one edge or both than is given, and one just inside the true gap may be missed. The edges' error also passes into the formation energies of charged states, and of those with a shallow or localised carrier.", "Another form of this crystal is 1 meV per atom lower, so this one may be unstable to a distortion that this supercell can't hold."], "on_the_method": {"known_error": "This sort of defect wasn't checked systematically, but donors' levels deeper than 0.1 eV were 0.4 eV from measured ones on average, and anion vacancies' 0.6 eV; formation energies were 0.5 eV off for Schottky and Frenkel pairs, nearly all in halides, and a like calculation of neutral oxygen vacancies was 0.8 eV off."}}, "run_times": {"this_property": ["Our DFT code, r²SCAN single point (9 atoms, 96 k-points): 3 s on 4 vCPUs (AMD EPYC 9R45).", "Our DFT code, HSE06 single point with band energies (9 atoms, 4×4×4 k-mesh, bands at 5 k-points): 32 s on 16 vCPUs (Intel Xeon).", "Our DFT code, r²SCAN single point with band energies (9 atoms, 6×6×6 k-mesh, bands at 4 k-points): 6 s on 4 vCPUs (Intel Xeon).", "Our DFT code, r²SCAN DFPT Γ-point phonons, permittivity and Born charges with their ground state (9 atoms, 96 k-points, further k-points of its own for the field's response): 12 s on 16 vCPUs (AMD EPYC).", "pydefect, finite-size charge corrections, 32 runs: 2 to 3 s each on 4 vCPUs (Intel Xeon), summing to 70 s.", "Its runs, timed or not, include those on the perfect crystal, and any on an element, but not those behind its hull of competing phases."]}}